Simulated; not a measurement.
{"formula": "Ra2Cu(OH)6", "space_group": "P2_1/c", "property": "band gap", "method": {"name": "HSE06, without phonons or spin–orbit coupling, but for the values that name the coupling", "program": "dft", "known_error": "In our tests on nine magnetic oxides of copper, HSE06's gap was always wider than the measured one, by 1.4 eV on average."}, "notes": ["The least direct gap is taken within one spin.", "HSE06's band edges were sought on its k-mesh, at points where the ground state's bands lie at or near their edges, and where its own levels pointed to a narrower gap. So a place that symmetry doesn't fix is usually taken from those bands, and is only rough.", "Excitations within a partly filled d shell can absorb light far below this gap.", "That is with the moments along c, and is only an estimate, since a magnet's band edges may be other states in the two methods.", "Coordinates of k are in the reciprocal axes of the conventional cell.", "The remaining notes are on the crystal's structure and ground state.", "Nearly all the compounds of Ra from which the hull is built are copies of like elements' compounds, so a missing competing phase is likelier than usual.", "r²SCAN can choose the wrong magnetic order, or give one to a crystal that really has none."], "caution": "The crystal's structure or ground state is in some doubt; see the notes after the results.", "values": {"band_gap_eV": 4.16, "gap_type": "between opposite spins", "valence_top_at": "Γ", "conduction_bottom_at": "near k = (0.03, 0.29, 0.01)", "least_direct_gap_eV": 4.81, "least_direct_gap_at": "Γ", "band_gap_with_spin_orbit_eV": 4.15, "sizes_of_the_largest_moments_within_atomic_spheres_μB": {"Cu": 0.74}}, "structure": {"cell": {"a": 6.155, "b": 6.661, "c": 10.231, "beta": 123.9}, "sites": [["Ra", "4e", 0.284, 0.0663, 0.7485], ["Cu", "2a", 0, 0, 0], ["O", "4e", 0.1412, 0.0256, 0.2238], ["O", "4e", 0.1876, 0.7456, 0.0368], ["O", "4e", 0.4588, 0.2568, 0.0599], ["H", "4e", 0.2671, 0.5803, 0.7872], ["H", "4e", 0.2741, 0.7423, 0.9805], ["H", "4e", 0.3623, 0.1406, 0.4812]], "relaxed_in": "r²SCAN", "starting_structure": "a guess, made by putting other elements into another crystal's structure, with its cell estimated from like compounds, by learned potentials and a fit to DFT's volumes"}, "ground_state": {"method": "r²SCAN", "program": "dft", "energy_above_hull_meV_per_atom": 0, "band_gap_eV": 1.82, "band_gap_with_spin_orbit_eV": 1.81, "magnetic_order": "ferromagnetic", "kind_of_order_is_decided_in_this_method": false}, "notes_on_the_results": {"notes": ["The valence top is in the majority spin, and the conduction bottom in the other.", "At their nearest, the two edges' k-points lie 0.28 Å⁻¹ apart.", "The gap with spin–orbit coupling is HSE06's, less the 0.01 eV that the coupling takes from the gap in r²SCAN on this structure.", "The remaining notes are on the crystal's structure and ground state.", "The magnetic order is undecided, since the lowest states are too close to rank with confidence.", "The gap depends on the order: in r²SCAN and on the same k-points, another state, with opposed spins and no net moment, has a gap that is 0.09 eV wider."]}, "run_times": {"this_property": ["HSE06 single point with band energies (30 atoms, 18 k-points, bands at 7 k-points, spin-polarised): 56 s on 32 vCPUs (Intel Xeon)."]}}